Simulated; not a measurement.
{"formula": "BaVO3", "space_group": "Pm-3m", "property": "Bader charges", "method": {"name": "r²SCAN+U (U = 1 eV on V), with Bader's analysis of the density", "program": "our DFT code", "known_error": "In our tests on over 100 crystals, our DFT code's and VASP's mean charges of an element differed by 0.01 e in the median, and by about 0.3 e at most, in perchlorates, where our DFT code's match a calculation with all the electrons."}, "notes": ["A Bader charge is not an oxidation state: in a salt it's usually smaller, and in an alloy it also counts how the atoms share the space.", "Our own script averages the atoms' charges, and gives any maximum of the density on a bond between two like atoms of a non-metal or metalloid to those atoms.", "Electrons between the atoms, as in an electride, count as an atom's unless the density has a maximum there.", "The remaining notes are on the crystal's structure and ground state.", "A real form can lie above another if it is made at high pressure or temperature. DFT can also misrank two forms, as r²SCAN puts rutile above anatase, and hcp Co above bcc.", "r²SCAN+U can choose the wrong magnetic order, or give one to a crystal that really has none.", "A U can give moments to a compound with one d electron that really has none, as it does the metal SrVO₃, and VO₂, whose ions really pair."], "caution": "The crystal's structure or ground state is in some doubt; see the notes after the results.", "values": {"mean_charges_e": {"Ba": 1.58, "V": 2.16, "O": -1.25}, "mean_basin_volumes_Å3": {"Ba": 19.5, "V": 7.0, "O": 11.5}}, "structure": {"cell": {"a": 3.939}, "sites": [["Ba", "1a", 0, 0, 0], ["V", "1b", 0.5, 0.5, 0.5], ["O", "3c", 0, 0.5, 0.5]], "relaxed_in": "r²SCAN+U (U = 1 eV on V)", "starting_structure": "a calculated one from the Materials Project"}, "ground_state": {"method": "r²SCAN+U", "program": "our DFT code", "energy_above_hull_meV_per_atom": 94, "magnetic_order": "ferromagnetic"}, "notes_on_the_results": {"notes": ["The remaining notes are on the crystal's structure and ground state.", "Another structure of this formula, one from the Materials Project in space group C2, lies 29 meV per atom below the crystal.", "The lowest calculated mixture of competing phases rests on the fitted energy of V, with which that metal's compounds are usually off by 0.1 eV for each of its atoms, and seldom by over 0.3. Alloys and other metal-rich compounds of V are left out in r²SCAN+U, and one of them might lower the mixture.", "The V ions lie on a symmetry axis and, by a rough count from the net moment, may have their d level partly filled, and no run started from a Jahn–Teller distortion that alternates from ion to ion. So r²SCAN+U could have missed a gap that needs such a distortion, or an order of the orbitals or charges.", "The crystal comes out as a metal with its U, which suits insulators: a U favours moments, and an order of charges or orbitals that would open a gap can be missed."]}, "run_times": {"this_property": ["Our DFT code, r²SCAN+U single point with Bader charges (5 atoms, 1,458 k-points, spin-polarised): 23 s on 4 vCPUs (Intel Xeon)."]}}